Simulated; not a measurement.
{"formula": "Na3Pu2VSe6", "space_group": "C2/m", "property": "plasma frequency and Fermi velocity", "method": {"name": "r²SCAN", "program": "The DFT code and BoltzTraP2 26.3.1", "known_error": "In our tests on 28 metals, its plasma frequencies missed the measured ones by 13% in the median and were mostly too high, most of all in the magnets Fe and FeSn, at 1.7 and 2.6 times the measured."}, "notes": ["BoltzTraP2 interpolated the bands from 4138 irreducible k-points. The sums over the Fermi surface are at 300 K, without spin–orbit coupling. The plasma frequency is Drude's, unscreened. All electrons are taken to have one mean free path λ, which isn't calculated. Correlations that make electrons heavier are left out.", "In reality an actinide's 5f bands are much changed by spin–orbit coupling and by correlation, which are left out, so these figures are only a rough guide wherever those bands reach the Fermi level.", "These are the figures of the magnetic order that is given, and can change much with that order.", "The remaining notes are on the crystal's structure and ground state.", "A partly filled 5f shell has several states in r²SCAN, and a calculation can end in one that is up to 0.1 eV per atom above the lowest, with another gap and another ranking of the magnetic orders.", "r²SCAN puts the filled 5f levels of plutonium too high and the empty ones too low, which can close a gap, and then makes its magnetic order unreliable.", "r²SCAN can give a metal moments that are too large, or that the real one lacks, and can choose the wrong order."], "caution": "Some of these results are doubtful; see the notes after them.", "structure": {"cell": {"a": 7.001, "b": 12.317, "c": 7.301, "beta": 109.02}, "sites": [["Na", "2a", 0, 0, 0], ["Na", "4g", 0, 0.3304, 0], ["Pu", "4h", 0, 0.1653, 0.5], ["V", "2d", 0, 0.5, 0.5], ["Se", "4i", 0.2613, 0, 0.7268], ["Se", "8j", 0.2309, 0.3433, 0.7246]], "relaxed_in": "r²SCAN", "starting_structure": "a calculated one from the Alexandria database"}, "values": {"plasma_frequency_eV": 0.37, "rms_fermi_velocity_1e5_m_per_s": 1.09, "resistivity_times_mean_free_path_1e-16_ohm_m2": 433, "lowest_plasma_frequency_eV": 0.14, "highest_plasma_frequency_eV": 0.56, "resistivity_times_mean_free_path_along_best_axis_1e-16_ohm_m2": 198, "resistivity_times_mean_free_path_along_worst_axis_1e-16_ohm_m2": null, "spin_polarisation_of_current_percent": 100}, "ground_state": {"method": "r²SCAN", "program": "dft", "energy_above_hull_meV_per_atom": 22, "magnetic_order": "ferromagnetic", "kind_of_order_is_decided_in_this_method": false}, "notes_on_the_results": {"notes": ["The plasma frequency is 0.56 eV along a, 0.26 along b and 0.14 normal to the ab plane, with a root mean square of 0.37.", "The resistivity times λ is 198 × 10⁻¹⁶ Ω m² along a, 694 along b and 2300 normal to the ab plane, with a harmonic mean of 433. A product of over 999 isn't given as a value, since it is only rough, and the k-mesh's noise can make it far too low.", "The mean plasma frequency is 0.37 eV for the majority spin and 0.00 eV for the minority spin, which add in squares. In these sums the two spins have 0.11 and 0.00 states per eV and atom. With one relaxation time, the current's spin polarisation is 100%, in favour of the majority spin.", "A plasma frequency under 0.2 eV may be mostly the k-mesh's noise.", "In this method it has few carriers, whose number rests on a slight overlap of the bands, so these figures are only rough.", "The remaining notes are on the crystal's structure and ground state.", "The ground state's moments on plutonium are the spins alone, without the orbital moments that spin–orbit coupling brings. The real moments on plutonium, and their order, may be quite different, or they may vanish.", "The magnetic order is undecided, since the lowest states are too close to rank with confidence.", "The ground state's bands, in r²SCAN, touch or overlap only slightly, and that functional can close a real gap.", "Spin–orbit coupling takes the ground state's density of states at the Fermi level from 0.17 to 0.31 per eV per atom."]}, "run_times": {"this_property": ["r²SCAN single point with band energies, 17 runs (12 atoms, 288 k-points, spin-polarised): from 87 s (bands at 227 k-points) to 5.6 min (bands at 591 k-points) on 16 vCPUs, summing to 57 min.", "BoltzTraP2, band interpolation and Boltzmann transport, 4 runs (12 atoms, 8 bands): from 3 s (88 irreducible k-points) to 11 s (1,573 irreducible k-points) on 4 vCPUs (AMD EPYC), summing to 21 s.", "BoltzTraP2, band interpolation and Boltzmann transport (12 atoms, 8 bands, 4,138 irreducible k-points): 61 s on 32 vCPUs (AMD EPYC).", "Together these used 16 vCPU-hours."]}}